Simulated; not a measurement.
{"formula": "Na5PaS5", "space_group": "C2/m", "property": "Bader charges", "method": {"name": "r²SCAN, with Bader's analysis of the density", "program": "our DFT code", "known_error": "In our tests on over 100 crystals, our DFT code's and VASP's mean charges of an element differed by 0.01 e in the median, and by about 0.3 e at most, in perchlorates, where our DFT code's match a calculation with all the electrons."}, "notes": ["Sites are numbered by element in the order of the structure's list, and are given only where an element's atoms differ by 0.05 e or more.", "A Bader charge is not an oxidation state: in a salt it's usually smaller, and in an alloy it also counts how the atoms share the space.", "Our own script averages the atoms' charges, and gives any maximum of the density on a bond between two like atoms of a non-metal or metalloid to those atoms.", "The values leave out spin–orbit coupling.", "The remaining notes are on the crystal's structure and ground state.", "Few compounds of Pa have been made, so a missing competing phase is likelier than usual.", "The gap in r²SCAN is typically 20 to 30% too narrow, by our tests.", "With spin–orbit coupling a gap in r²SCAN is usually too narrow, so it needn't be nearer the real one than the gap without."], "structure": {"cell": {"a": 13.175, "b": 5.488, "c": 7.899, "beta": 108.44}, "sites": [["Na", "2a", 0, 0, 0], ["Na", "4i", 0.3051, 0, 0.1728], ["Na", "4i", 0.3171, 0, 0.6406], ["Pa", "2c", 0, 0, 0.5], ["S", "2d", 0, 0.5, 0.5], ["S", "4i", 0.1429, 0, 0.3317], ["S", "4i", 0.1531, 0, 0.812]], "relaxed_in": "r²SCAN", "starting_structure": "a calculated one from the Open Quantum Materials Database"}, "values": {"mean_charges_e": {"Na": 0.86, "Pa": 2.38, "S": -1.33}, "charges_of_unlike_sites_e": {"S1": -1.28, "S2": -1.34, "S3": -1.35}, "mean_basin_volumes_Å3": {"Na": 9.9, "Pa": 18.8, "S": 37.4}}, "ground_state": {"method": "r²SCAN", "program": "our DFT code", "energy_above_hull_meV_per_atom": 11, "magnetic_order": "none"}, "notes_on_the_results": {"notes": ["The basins leave out 6% of the cell, where the density is under 0.001 electrons per bohr³."]}, "run_times": {"this_property": ["Our DFT code, r²SCAN single point with Bader charges (11 atoms, 180 k-points): 37 s on 4 vCPUs (Intel Xeon)."]}}